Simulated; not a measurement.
{"formula": "FeTa2F12", "space_group": "P-1", "property": "electronic permittivity and Born charges", "method": {"name": "HSE06 perturbation theory, with the ions held, on the structure from r²SCAN+U+rVV10 (U = 2.5 eV on Fe), in its magnetic order", "program": "dft", "known_error": "In our tests of HSE06 on 15 magnetic insulators, beside four in which it gave no value or didn't finish, the electronic permittivity was typically 6% from the measured one, and no crystal's mean error was much over 10%, except in two compounds of Eu, whose values were 20 and 51% too high, but no tested crystal was made of layers or chains."}, "notes": ["The indices and the reflectance, at normal incidence, hold well below the gap and above the vibrations, and the polarisability is by Clausius and Mossotti's relation. A single permittivity is a mean over directions, and the single index and the reflectance follow from the mean electronic permittivity. The principal indices are listed lowest first, and the birefringence is their spread.", "Tensors have x along a and y in the plane of a and b, and a Born tensor is that of the atom at its site's listed position, with a row for each direction of the field. An element's sites are numbered in the structure's order.", "The structure's stability wasn't tested in HSE06.", "The values leave out spin–orbit coupling.", "The remaining notes are on the crystal's structure and ground state.", "In our tests on five chlorides and bromides, the gap in r²SCAN with a U was up to 1.5 eV too narrow. We have tested no fluoride, whose gap may be several eV too narrow.", "r²SCAN+U+rVV10 can choose the wrong magnetic order, or give one to a crystal that really has none."], "caution": "The crystal's structure or ground state is in some doubt; see the notes after the results.", "structure": {"cell": {"a": 4.951, "b": 5.443, "c": 8.731, "alpha": 74.61, "beta": 90.15, "gamma": 63.06}, "sites": [["Fe", "1a", 0, 0, 0], ["Ta", "2i", 0.2586, 0.517, 0.7266], ["F", "2i", 0.0323, 0.2608, 0.4528], ["F", "2i", 0.0061, 0.7308, 0.8663], ["F", "2i", 0.0719, 0.2655, 0.7994], ["F", "2i", 0.4511, 0.742, 0.0688], ["F", "2i", 0.4515, 0.7441, 0.71], ["F", "2i", 0.4608, 0.7357, 0.3711]], "relaxed_in": "r²SCAN+U+rVV10 (U = 2.5 eV on Fe)", "starting_structure": "a guess, made by putting other elements into another crystal's structure, and relaxing or resizing it with learned potentials"}, "values": {"electronic_permittivity": 2.25, "refractive_index": 1.5, "principal_refractive_indices": [1.497, 1.502, 1.504], "birefringence": 0.008, "reflectance_below_the_gap": 0.04, "electronic_polarisability_Å3_per_formula_unit": 14.1, "electronic_permittivity_tensor": [[2.26, 0, 0], [0, 2.26, 0.01], [0, 0.01, 2.25]], "born_charges_e": [{"site": "Fe", "mean": 2.46, "tensor": [[2.46, -0.21, -0.13], [-0.09, 2.61, -0.1], [0.35, -0.13, 2.32]]}, {"site": "Ta", "mean": 5.24, "tensor": [[5.32, 0.04, 0.21], [-0.08, 5.14, 0.11], [-0.16, 0.09, 5.26]]}, {"site": "F1", "mean": -0.98, "tensor": [[-0.84, 0.18, -0.51], [0.19, -0.65, 0.31], [-0.53, 0.32, -1.46]]}, {"site": "F2", "mean": -1.18, "tensor": [[-0.76, 0.24, 0.19], [0.25, -1.62, -0.82], [0.18, -0.73, -1.15]]}, {"site": "F3", "mean": -1.18, "tensor": [[-1.6, -0.65, 0.55], [-0.61, -1.0, 0.4], [0.48, 0.35, -0.95]]}, {"site": "F4", "mean": -1.19, "tensor": [[-1.2, 0.44, -0.62], [0.41, -0.94, 0.46], [-0.57, 0.45, -1.42]]}, {"site": "F5", "mean": -0.96, "tensor": [[-1.38, -0.55, 0.02], [-0.55, -0.95, 0], [0.12, 0.08, -0.55]]}, {"site": "F6", "mean": -0.99, "tensor": [[-0.78, 0.4, 0.23], [0.44, -1.29, -0.41], [0.31, -0.5, -0.9]]}]}, "ground_state": {"method": "r²SCAN+U+rVV10", "program": "dft", "energy_above_hull_meV_per_atom": 0, "magnetic_order": "ferromagnetic", "kind_of_order_is_decided_in_this_method": false}, "notes_on_the_results": {"notes": ["Light that passes straight through the layers has indices of 1.502 and 1.503, which differ by 0.001.", "The remaining notes are on the crystal's structure and ground state.", "The magnetic order is undecided, since the lowest states are too close to rank with confidence.", "The gap depends on the order: in r²SCAN+U+rVV10 and on the same k-points, another state, with opposed spins and no net moment, has a gap that is 0.05 eV wider."]}, "run_times": {"this_property": ["HSE06 single point (15 atoms, 18 k-points, spin-polarised): 2.5 min on 16 vCPUs (Intel Xeon).", "HSE06 DFPT permittivity and Born charges with their ground state (15 atoms, 18 k-points, further k-points of its own for the field's response, spin-polarised): 5.9 min on 16 vCPUs (Intel Xeon).", "Together these used 2.2 vCPU-hours."]}}